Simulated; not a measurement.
{"formula": "HgAl2Se4", "space_group": "I-4", "property": "point defect", "of": {"defect": "Hg on Al's site", "site": ["Al", "2b", 0, 0, 0.5]}, "method": {"name": "r²SCAN supercell at one k-point, searched from several starting structures in PBEsol, corrected for its size, and set against HSE06's band edges", "program": "VASP 6.6.1, with our DFT code for the band edges and the permittivity, and pydefect 0.10.1 for the correction", "known_error": "This sort of defect wasn't checked systematically, but donors' levels deeper than 0.1 eV were 0.4 eV from measured ones on average, and anion vacancies' 0.6 eV, and localised holes were up to 0.8 eV too deep; formation energies were 0.5 eV off for Schottky and Frenkel pairs, nearly all in halides, and a like calculation of neutral oxygen vacancies was 0.8 eV off."}, "notes": ["The remaining notes are on the crystal's structure and ground state.", "The gap in r²SCAN is typically 20 to 30% too narrow, by our tests.", "With spin–orbit coupling a gap in r²SCAN is usually too narrow, so it needn't be nearer the real one than the gap without."], "caution": "Some of these results are doubtful; see the notes after them.", "values": {"host_band_gap_eV": 2.41, "stable_charges": [3, 1, 0, -1], "further_charges_may_be_stable": true, "transition_levels": [{"charges": "+3/+1", "above_valence_band_eV": 0.34, "below_conduction_band_eV": 2.07}, {"charges": "+1/0", "above_valence_band_eV": null, "below_conduction_band_eV": null}, {"charges": "0/-1", "above_valence_band_eV": 0.78, "below_conduction_band_eV": 1.63}], "formation_energy_with_fermi_level_at_valence_band_top_eV": {"+3": 0.09, "+1": 0.77, "0": 1.11, "-1": 1.89}, "formation_energy_with_fermi_level_in_mid_gap_eV": 0.68, "growth_for_these_energies": {"favours_the_defect": "most", "chemical_potentials_from_elements_at_0_K_eV": {"Hg": -0.52, "Al": -2.64}, "in_equilibrium_with": ["elemental Se", "solid HgSe from the Materials Project"]}, "opposite_growth": {"chemical_potentials_from_elements_at_0_K_eV": {"Hg": 0.0, "Al": -1.36}, "in_equilibrium_with": ["elemental Hg", "solid Al₂Se₃ from the Materials Project"], "adds_to_formation_energy_eV": 0.76}, "unpaired_electrons": {"+3": 0, "+1": 0, "0": 1, "-1": 0}}, "structure": {"cell": {"a": 5.811, "c": 10.819}, "sites": [["Hg", "2a", 0, 0, 0], ["Al", "2b", 0, 0, 0.5], ["Al", "2c", 0, 0.5, 0.25], ["Se", "8g", 0.2279, 0.2307, 0.6377]], "relaxed_in": "r²SCAN", "starting_structure": "a measured one from the Crystallography Open Database"}, "ground_state": {"method": "r²SCAN", "program": "our DFT code", "energy_above_hull_meV_per_atom": 0, "magnetic_order": "none"}, "notes_on_the_results": {"notes": ["Charges from +3 to −1 were calculated, in a supercell of 56 atoms whose images lie 11.6 Å apart. There, at one mean-value k-point, away from Γ, VASP relaxed 17 defect structures with PBEsol, and then, with r²SCAN, the best at each charge that the defect held. A relaxation stops, often at its first step in the second functional, once it is predicted to gain under 4 meV more in the first or 8 meV in the second, and that gain is counted. One that runs out of steps may have up to 50 meV left. The size correction (after Kumagai and Oba) uses a static permittivity of 10.0 to 11.5 by axis. Of two sites it is on the one that is lowest at a charge of −1, by 0.02 eV in PBEsol. Its other charges were started only there, and on another site its levels may differ.", "Aligned by the mean electrostatic potential, HSE06's valence-band top lies 0.31 eV below r²SCAN's, and its conduction-band bottom 0.17 eV above r²SCAN's, whose gap is 1.93 eV with the supercell's settings. These values leave out spin–orbit coupling, which narrows the ground state's gap by 0.12 eV. Unless it is said below, a deep level stays put while those edges move, so its depth changes by that edge's shift.", "The level (+3/+1) takes more than one electron at once, and there the charge +2 lies at most 0.34 eV higher (which is what a free hole adds to the charge of +1), so the size of any negative U isn't known. The level (+1/0) isn't settled, since if the localised hole comes out too deep, it comes out too near the valence band. The crossing (+1/−1) doesn't depend on that, and lies 0.56 eV above the valence-band top. At the level (0/−1) the hole is localised on a single Se (one with 1 Al and 2 Hg neighbours), though it is at the point of spreading. Its energy is taken from the orbital that it empties, in the distorted cell with that orbital filled, since r²SCAN would spread it out, and moves with the valence-band top from r²SCAN to HSE06. In our tests holes that spread this far over their neighbours came out 0.2 to 0.3 eV too deep in a cell of the usual size.", "At a charge of −1, it has 4 Se at 2.65 Å, where Al had 4 Se at 2.40 Å. At a charge of +1, it has 4 Se at 2.49 to 2.97 Å, where Al had 4 Se at 2.40 Å, and lies 0.9 Å off the site, and 3 Se atoms have moved 0.6 to 0.8 Å off their sites, and two Se have formed a bond of 2.45 Å. At a charge of +3, it has 3 Se at 2.59 to 2.68 Å, where Al had 4 Se at 2.40 Å (of which 1 Se is now 3.38 Å away), and lies 1.4 Å off the site, and 2 Se atoms have moved 0.7 to 1.0 Å off their sites, and two Se have formed a bond of 2.41 Å. At a charge of 0 the defect has the localised hole. 48% of its orbital is on one Se, with 9% on another Se and 7% on one Hg nearby. The first Se's bond to Al, of 2.35 Å, lengthens by 0.05 Å, and its 2 bonds to Hg, of 2.61 to 2.66 Å, lengthen by between 0.05 and 0.27 Å.", "The following capture's numbers are only for information, and aren't settled, since the carrier is loosely trapped, and in GaN such a one's emission came out 0.8 eV too low. At a charge of 0 the defect can capture an electron from the conduction-band bottom, which frees 1.63 eV. The atoms then move, by 5.7 amu^½ Å in mass-weighted distance, and give 0.33 eV to phonons, so the emission peaks at 1.30 eV. Of that relaxation, 0.10 eV is the correction for the cell's size, mostly for the ions' polarisation beyond it. The motion and its forces are only those within the cell. By the forces that set off that motion, the phonons' mean energy is 23 meV, and so the Huang–Rhys factor is 14. That makes the band 0.21 eV wide at half its height in the cold, and 0.32 eV at 300 K. The two states' parabolas cross 1.3 eV up, which is the classical barrier to capture without light. Any error in HSE06's gap passes into these energies.", "These further numbers aren't settled. A state at a charge of +2 isn't counted, since this method can't put a further, loosely held hole on the same footing as the trapped first one. If it is counted, then by r²SCAN's own states, at +3, +2, +1, 0 and −1, without the trapped one, (+3/+2) lies 0.32 eV above the valence-band top, and (+2/+1) lies 0.36 eV above the valence-band top.", "The charge +2 came out stable among r²SCAN's own states, so the level that skips it may be false. By this method a hole also traps itself in the perfect crystal, by 0.24 eV, so no more than the rest of its depth binds it to the defect.", "These numbers aren't settled, and are only for information. Counted from the valence-band top, the runs put the level (+1/0) at 0.34 eV.", "With the Fermi level less than 0.52 eV below the conduction-band bottom its energy is below zero, so it would form until it had pushed the Fermi level back.", "By this method, the last hole at a charge of +3 is bound hardly more deeply, if at all, than one that traps itself in the perfect crystal, which gains 0.24 eV with its self-interaction avoided. So it may belong or pass to the host, and that charge may not be stable. The charge 0 is stable by only 0.22 eV, which is within this method's error, so it may not be stable at all. This Hg has no valence electron left to give once the defect's charge is −1, so at +1 and +3 the further holes are on the host's atoms. Only the nearest neighbours are listed, so longer bonds may be left out. HSE06 often makes so wide a gap too narrow, by a few tenths of an eV or, in the widest, by over 2 eV, so levels may lie further from one edge or both than is given, and one just inside the true gap may be missed. The edges' error also passes into the formation energies of charged states, and of those with a shallow or localised carrier.", "The remaining notes are on the crystal's structure and ground state.", "Learned potentials relaxed some other structures of this formula and put them higher, and DFT didn't calculate them, so one may still be lower."]}, "run_times": {"this_property": ["Our DFT code, r²SCAN single point (7 atoms, 4×4×4 k-mesh): 8 s on 4 vCPUs (Intel Xeon).", "Our DFT code, HSE06 single point with band energies (7 atoms, 4×4×4 k-mesh, bands at 1 k-point): 36 s on 16 vCPUs (Intel Xeon).", "Our DFT code, r²SCAN single point with band energies (7 atoms, 5×5×5 k-mesh, bands at 4 k-points): 9 s on 4 vCPUs (Intel Xeon).", "Our DFT code, r²SCAN DFPT Γ-point phonons, permittivity and Born charges with their ground state (7 atoms, 75 k-points, 7×7×7 k-mesh for the density and further k-points of its own for the field's response): 49 s on 16 vCPUs (AMD EPYC).", "pydefect, finite-size charge corrections, 22 runs: 2 to 3 s each on 4 vCPUs (AMD EPYC), summing to 49 s.", "Its runs, timed or not, include those on the perfect crystal, and any on an element, but not those behind its hull of competing phases."]}}